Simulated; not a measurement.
{"formula": "Zr2FeAs", "space_group": "P2_1/m", "property": "Bader charges", "method": {"name": "r²SCAN, with Bader's analysis of the density", "program": "our DFT code", "known_error": "In our tests on over 100 crystals, our DFT code's and VASP's mean charges of an element differed by 0.01 e in the median, and by about 0.3 e at most, in perchlorates, where our DFT code's match a calculation with all the electrons."}, "notes": ["A Bader charge is not an oxidation state: in a salt it's usually smaller, and in an alloy it also counts how the atoms share the space.", "Our own script averages the atoms' charges, and gives any maximum of the density on a bond between two like atoms of a non-metal or metalloid to those atoms.", "Electrons between the atoms, as in an electride, count as an atom's unless the density has a maximum there.", "The remaining notes are on the crystal's structure and ground state.", "r²SCAN puts the magnetic metals Cr, Fe and Co too low in energy beside many of their compounds, so one that has been made can seem unstable, most of all where that element is among its competing phases.", "r²SCAN can give a metal moments that are too large, or that the real one lacks, and can choose the wrong order."], "structure": {"cell": {"a": 5.426, "b": 3.691, "c": 7.712, "beta": 109.87}, "sites": [["Zr", "2e", 0.2033, 0.25, 0.4194], ["Zr", "2e", 0.7282, 0.25, 0.9362], ["Fe", "2e", 0.1208, 0.25, 0.7858], ["As", "2e", 0.631, 0.25, 0.2873]], "relaxed_in": "r²SCAN", "starting_structure": "a calculated one from the Alexandria database"}, "values": {"mean_charges_e": {"Zr": 1.39, "Fe": -1.2, "As": -1.58}, "mean_basin_volumes_Å3": {"Zr": 15.4, "Fe": 19.0, "As": 22.8}}, "ground_state": {"method": "r²SCAN", "program": "our DFT code", "energy_above_hull_meV_per_atom": 140, "magnetic_order": "antiferromagnetic"}, "run_times": {"this_property": ["Our DFT code, r²SCAN single point with Bader charges (8 atoms, 672 k-points, spin-polarised): 65 s on 16 vCPUs (AMD EPYC)."]}}